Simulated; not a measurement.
{"formula": "SrSiO3", "space_group": "C2/c", "property": "Bader charges", "method": {"name": "r²SCAN, with Bader's analysis of the density", "program": "our DFT code", "known_error": "In our tests on over 100 crystals, our DFT code's and VASP's mean charges of an element differed by 0.01 e in the median, and by about 0.3 e at most, in perchlorates, where our DFT code's match a calculation with all the electrons."}, "notes": ["Sites are numbered by element in the order of the structure's list, and are given only where an element's atoms differ by 0.05 e or more.", "A Bader charge is not an oxidation state: in a salt it's usually smaller, and in an alloy it also counts how the atoms share the space.", "Our own script averages the atoms' charges, and gives any maximum of the density on a bond between two like atoms of a non-metal or metalloid to those atoms.", "The remaining notes are on the crystal's structure and ground state.", "The gap in r²SCAN is typically 20 to 30% too narrow, by our tests."], "values": {"mean_charges_e": {"Sr": 1.67, "Si": 3.31, "O": -1.66}, "charges_of_unlike_sites_e": {"O1": -1.71, "O2": -1.64, "O3": -1.71, "O4": -1.64, "O5": -1.64}, "mean_basin_volumes_Å3": {"Sr": 17.0, "Si": 2.9, "O": 18.0}}, "structure": {"cell": {"a": 12.347, "b": 7.153, "c": 10.89, "beta": 111.61}, "sites": [["Sr", "4c", 0.25, 0.25, 0], ["Sr", "8f", 0.0868, 0.2404, 0.4991], ["Si", "4e", 0, 0.8315, 0.25], ["Si", "8f", 0.1239, 0.4579, 0.2462], ["O", "4e", 0, 0.3686, 0.25], ["O", "8f", 0.0472, 0.0655, 0.8893], ["O", "8f", 0.1067, 0.3105, 0.7482], ["O", "8f", 0.127, 0.4079, 0.1049], ["O", "8f", 0.2224, 0.4058, 0.3846]], "relaxed_in": "r²SCAN", "starting_structure": "a measured one from the Crystallography Open Database"}, "ground_state": {"method": "r²SCAN", "program": "our DFT code", "energy_above_hull_meV_per_atom": 0, "magnetic_order": "none"}, "run_times": {"this_property": ["Our DFT code, r²SCAN single point with Bader charges (30 atoms, 96 k-points): 24 s on 16 vCPUs (AMD EPYC)."]}}